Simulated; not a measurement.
{"formula": "BaBiO(BO3)", "space_group": "C2/m", "property": "band gap under pressure", "method": {"name": "r²SCAN, from cells of slightly less and more volume with the shape and atoms relaxed, at 0 K", "program": "dft", "known_error": "In our tests of r²SCAN on nine mostly stiff crystals without moments, the gap's dE/d ln V was on average 1.0 eV from the measured one and its dE/dP 7 meV per GPa, though a soft crystal's error per GPa can be many times that."}, "notes": ["The slopes leave out spin–orbit coupling, which can change them.", "The remaining notes are on the crystal's structure and ground state.", "With spin–orbit coupling a gap in r²SCAN is usually too narrow, so it needn't be nearer the real one than the gap without."], "caution": "Some of these results are doubtful; see the notes after them.", "values": {"gap_slope_with_pressure_meV_per_GPa": 9.3, "gap_slope_with_log_volume_eV": -0.45, "least_direct_gap_slope_with_log_volume_eV": -1.23, "hydrostatic_bulk_modulus_GPa": 48.4}, "structure": {"cell": {"a": 13.175, "b": 5.163, "c": 6.571, "beta": 101.15}, "sites": [["Ba", "4i", 0.1755, 0, 0.2105], ["Bi", "4i", 0.4503, 0, 0.2396], ["B", "4i", 0.11, 0, 0.669], ["O", "4i", 0.0432, 0, 0.8062], ["O", "4i", 0.3431, 0, 0.9738], ["O", "8j", 0.1418, 0.2318, 0.5991]], "relaxed_in": "r²SCAN", "starting_structure": "a calculated one from the Open Quantum Materials Database"}, "ground_state": {"method": "r²SCAN", "program": "dft", "energy_above_hull_meV_per_atom": 16, "band_gap_eV": 3.44, "band_gap_with_spin_orbit_eV": 3.31, "magnetic_order": "none"}, "notes_on_the_results": {"notes": ["With 2% less and more volume (steps of 0.02 in ln V), and the shape and atoms relaxed, the pressure changes by +1.03 and −0.91 GPa, which is a bulk modulus of 48.4 GPa. Each 1% of volume changes a by 0.57%, b by 0.15% and c by 0.24%, and the angles too.", "The r²SCAN gap changes by +11 meV when squeezed and by −7 meV when stretched, so dE/d ln V is −0.45 eV and dE/dP is 9.3 meV per GPa.", "The least direct gap changes by +25 meV when squeezed and by −24 meV when stretched, so its dE/d ln V is −1.23 eV and its dE/dP is 25.3 meV per GPa.", "A slope of under 1 eV in the volume is within the method's error, so even its sign is unsure.", "The remaining notes are on the crystal's structure and ground state.", "The crystal lies 16 meV per atom above another structure of this formula, one from the Materials Project in space group Pnma.", "Without spin–orbit coupling, a wide gap in r²SCAN of an oxide of Bi is typically within about 10% of the measured edge of absorption."]}, "run_times": {"this_property": ["r²SCAN relaxation in a fixed cell, 7 runs (14 atoms, 192 k-points): from 16 s (5 steps) to 38 s (7 steps) on 16 vCPUs (AMD EPYC), summing to 2.5 min.", "r²SCAN single point with band energies, 3 runs (14 atoms, 48 k-points, bands at 53 k-points): 16 s each on 4 vCPUs (AMD EPYC), summing to 48 s.", "Together these used 43 vCPU-minutes."]}}